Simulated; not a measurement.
{"formula": "PtAu6In", "space_group": "Amm2", "property": "electric field gradients and quadrupole couplings", "method": {"name": "r²SCAN", "program": "dft", "known_error": "These runs use's own PAW data, which differ from the ground state's."}, "notes": ["The gradients are for atoms at rest. Vzz is the tensor's principal value of largest size. A coupling is the size of eQVzz/h, for the isotope's tabulated quadrupole moment Q (Stone, IAEA, INDC(NDS)-0833, 2021). A site's number counts its element's sites in the structure's order.", "Spin–orbit coupling is left out, which can move the gradients at and beside Pt, Au and In. In our tests it moved some heavy elements' by next to nothing, and Bi's in Bi₂Se₃ by over half.", "We haven't compared a gradient at Pt with measurement, so the known error doesn't cover it."], "caution": "Some of these results are doubtful; see the notes after them.", "values": {"sites": {"Pt": {"Vzz_1e21_V_per_m2": 5.02, "asymmetry": 0.49}, "Au1": {"Vzz_1e21_V_per_m2": -5.37, "asymmetry": 0.22, "Vzz_axis": "along b (towards a neighbouring Pt)", "isotope": "197Au", "quadrupole_coupling_size_MHz": 71.0, "highest_NQR_line_MHz": 35.8}, "Au2": {"Vzz_1e21_V_per_m2": 9.88, "asymmetry": 0.52, "Vzz_axis": "along b (towards a neighbouring In)", "isotope": "197Au", "quadrupole_coupling_size_MHz": 131, "highest_NQR_line_MHz": 68.2}, "Au3": {"Vzz_1e21_V_per_m2": -8.28, "asymmetry": 0.62, "Vzz_axis": "towards a neighbouring Pt", "isotope": "197Au", "quadrupole_coupling_size_MHz": 110, "highest_NQR_line_MHz": 58.2}, "Au4": {"Vzz_1e21_V_per_m2": 9.79, "asymmetry": 0.15, "Vzz_axis": "towards a neighbouring In", "isotope": "197Au", "quadrupole_coupling_size_MHz": 130, "highest_NQR_line_MHz": 65.0}, "In": {"Vzz_1e21_V_per_m2": 4.03, "asymmetry": 0.87, "isotope": "115In", "quadrupole_coupling_size_MHz": 75.2, "highest_NQR_line_MHz": 11.7}}}, "structure": {"cell": {"a": 4.821, "b": 5.857, "c": 9.949}, "sites": [["Pt", "2a", 0, 0, 0], ["Au", "2a", 0, 0, 0.4943], ["Au", "2b", 0.5, 0, 0.6558], ["Au", "4d", 0, 0.2462, 0.7471], ["Au", "4e", 0.5, 0.2497, 0.4048], ["In", "2b", 0.5, 0, 0.1503]], "relaxed_in": "r²SCAN", "starting_structure": "a calculated one from the Alexandria database"}, "ground_state": {"method": "r²SCAN", "program": "dft", "energy_above_hull_meV_per_atom": 65, "magnetic_order": "none"}, "notes_on_the_results": {"notes": ["By Löwdin's projections in the DFT code, Au2's d orbitals hold 9.74 electrons, and dxy + dx²−y² − (dxz + dyz)/2 − dz² is +0.04, with z along the axis of Vzz; Au3's d orbitals hold 9.73 electrons, and dxy + dx²−y² − (dxz + dyz)/2 − dz² is +0.02, with z along the axis of Vzz; Au4's d orbitals hold 9.74 electrons, and dxy + dx²−y² − (dxz + dyz)/2 − dz² is +0.04, with z along the axis of Vzz. These counts move charge from anions to cations, so they compare only between sites with like neighbours, and to about 0.03 electron. A positive imbalance makes Vzz more positive, but uneven p orbitals, which aren't counted, often outweigh it.", "The gradient at Pt is what is left of large parts that cancel.", "The gradient at Au1, Au2, Au3 and Au4 is less sure than the known error says. Those of linear gold(I) were 11 to 38% too small, and those of square-planar gold(III) up to 1.9 mm/s off, most of all where the measured one is near zero.", "At Pt and In, a coarser mesh of k-points may change the gradient by up to a quarter, or by 0.04 × 10²¹ V/m² where it is small.", "Where the asymmetry is near 1, Vzz's sign and axis say little."]}, "run_times": {"this_property": ["r²SCAN single point with electric field gradients (8 atoms, 2,880 k-points): 1.8 min on 4 vCPUs (Intel Xeon).", "r²SCAN single point with electric field gradients on a coarser k-mesh as a check (8 atoms, 1,344 k-points): 2.1 min on 4 vCPUs (Intel Xeon).", "r²SCAN single point (8 atoms, 600 k-points): 70 s on 4 vCPUs (Intel Xeon).", "Together these used 20 vCPU-minutes."]}}